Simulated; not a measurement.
{"formula": "Mg4Pt3Au", "space_group": "P4/mmm", "property": "surface energy and work function", "of": {"face": "(1 0 1)", "terminations": ["Pt, with Mg at 0.39 Å and Au at 0.75 Å beneath it as cut", "Mg, with Pt at 0.40 Å and Mg at 0.80 Å beneath it as cut"]}, "method": {"name": "r²SCAN on a slab", "program": "dft", "known_error": "In our r²SCAN tests, work functions were 0.2 eV too low on average and up to 0.7 (37 faces of 16 crystals), and five elements' mean surface energies within 21% of measurement; compounds' are untested."}, "notes": ["The surface stress is rough: in our test on one face of a metal, it went from 0.8 to 1.9 N/m with the mesh and the thickness.", "The slab's two sides differ, so its energy and stress are their means, and any pair of numbers is in the order of the terminations.", "The slab is bare and stoichiometric. A learned potential (PET-OMat) chose its cut and starting positions, from which r²SCAN relaxed it, with its middle held. A reconstruction may have been missed, and no other thickness was tried.", "The values leave out spin–orbit coupling."], "values": {"mean_surface_energy_J_per_m2": 1.61, "work_function_eV": [4.03, 3.54], "mean_tensile_surface_stress_averaged_over_directions_N_per_m": 1.3, "outer_atoms_move_out_from_slab_middle_A": [{"Pt": -0.23}, {"Mg": 0.01}]}, "structure": {"cell": {"a": 3.018, "c": 14.001}, "sites": [["Mg", "2g", 0, 0, 0.1217], ["Mg", "2g", 0, 0, 0.3648], ["Pt", "1c", 0.5, 0.5, 0], ["Pt", "2h", 0.5, 0.5, 0.2449], ["Au", "1d", 0.5, 0.5, 0.5]], "relaxed_in": "r²SCAN", "starting_structure": "a guess, made by putting other elements into another crystal's structure, and relaxing or resizing it with learned potentials", "slab": {"atoms": 32, "thickness_A": 11.8, "surface_cell": {"a": 3.02, "b": 14.32, "gamma": 90.0}}}, "ground_state": {"method": "r²SCAN", "program": "dft", "energy_above_hull_meV_per_atom": 7, "magnetic_order": "none"}, "notes_on_the_results": {"notes": ["The cut breaks 27.8 Mg–Pt (2.72 to 2.74 Å), 9.3 Mg–Au (2.85 Å), 9.3 Mg–Mg (3.02 Å), 6.9 Pt–Pt (3.02 Å) and 2.3 Au–Au (3.02 Å) bonds per nm², for the two new faces together.", "Another cut of this face gives 1.62 J/m², as the mean of its two sides.", "Another cut of this face gives 1.63 J/m²."]}, "run_times": {"this_property": ["The learned potential PET-OMat, first guess at the structure, which DFT may not use (8 atoms): 13 s on 4 vCPUs (AMD EPYC).", "The learned potential PET-OMat, screening and relaxations of candidate slabs, 4 runs (at most 112 atoms): from 19 s (1 face) to 3.2 min (15 faces) on 16 vCPUs, summing to 4.7 min.", "r²SCAN relaxation in a fixed cell (8 atoms, 144 k-points, cell with vacuum, 4 steps): 15 s on 4 vCPUs (AMD EPYC).", "r²SCAN relaxation in a fixed cell, 7 runs (cell with vacuum): from 11 s (16 atoms, 72 k-points, 3 steps) to 2.7 min (64 atoms, 24 k-points, 4 steps) on 16 vCPUs, summing to 9.3 min.", "r²SCAN single point, 4 runs (8 atoms): from 22 s (324 k-points, cell with vacuum) to 46 s (1,584 k-points) on 4 vCPUs, summing to 2.2 min.", "r²SCAN single point, 9 runs: from 18 s (16 atoms, 162 k-points, cell with vacuum) to 2.6 min (64 atoms, 36 k-points, cell with vacuum) on 16 vCPUs, summing to 9.6 min.", "Together these used 6.5 vCPU-hours.", "These runs were for 8 cuts of its faces together."]}}